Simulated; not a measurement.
{"formula": "Rh2Pd", "space_group": "P-3m1", "property": "optical response and colour of a metal", "method": {"name": "r²SCAN", "program": "dft", "known_error": "In our tests on 21 metals, its reflectance near 633 nm missed the measured one by 4 percentage points in the median, but by 19 to 28 in copper, TiN and AuAl₂, and in an earlier test by 38 in VN."}, "notes": ["The spectrum is that of independent particles, without local fields or spin–orbit coupling. The free electrons' damping isn't calculated, but taken as 0.1 eV. The transitions between bands are smeared by 0.1 eV, and their lifetimes, which would smooth peaks and dips, are left out.", "A reflectance is a flat surface's at normal incidence, and the colour is that of its mirror reflection in daylight. They and ε are means over polarisations. The film is free-standing and has that mean ε, and the sunlight is AM1.5G. The sphere is far smaller than the wavelength, and a value for a range is a mean over photon energy. The dip is the lowest clear local minimum from 390 to 750 nm, and its place is only rough.", "The lowest plasmon is taken as the first energy at which ε₁ rises through zero with an ε₂ under 2, or under 5 if that zero is sharp. The strongest peak of energy loss can lie far higher. Over 8 eV ε₁ often grazes zero, so the plasmon can be many eV wide, and another zero could have counted. Its energy hasn't been tested against measurement."], "structure": {"cell": {"a": 2.712, "c": 6.644}, "sites": [["Rh", "2d", "1/3", "2/3", 0.3396], ["Pd", "1a", 0, 0, 0]], "relaxed_in": "r²SCAN", "starting_structure": "a calculated one from the Alexandria database"}, "values": {"unscreened_plasma_energy_of_free_electrons_eV": 7.65, "least_unscreened_plasma_energy_over_polarisations_eV": 7.03, "polarisation_of_plasmon_and_onset": "across c", "lowest_plasmon_eV": 8.58, "interband_onset_eV": null, "reflectance_percent": {"450 nm": 75, "550 nm": 80, "633 nm": 81, "650 nm": 81}, "permittivity_at_633_nm": {"ε1": -32, "ε2": 27}, "dip_in_reflectance": {"wavelength_nm": 420, "reflectance_percent": 74}, "interband_ε2": {"0.5 eV": 225, "0.75 eV": 121, "1 eV": 67, "1.25 eV": 44, "1.5 eV": 34, "2 eV": 25, "3 eV": 15, "5 eV": 3.8}, "plasmonic_quality_−ε1/ε2_at_633_nm": 1.2, "colour_CIELAB": {"L*": 92, "a*": 0, "b*": 4, "C*": 4}, "sunlight_absorbed_by_an_opaque_piece_percent": 17, "daylight_through_a_10_nm_film_percent": 13, "width_of_hyperbolic_range_eV": 0.0, "absorption_of_a_small_sphere_in_water_um2_per_um3": {"400 to 700 nm": 7.7, "700 to 1350 nm": 1.5}, "mean_interband_ε2_from_800_to_2500_nm": 86}, "ground_state": {"method": "r²SCAN", "program": "dft", "energy_above_hull_meV_per_atom": 61, "magnetic_order": "none"}, "notes_on_the_results": {"notes": ["The free electrons' plasma energy is 7.65 eV (7.9 across c and 7.0 along c). The plasmon is given for light polarised across c, where the crystal conducts best. With the transitions between bands, the lowest plasmon lies at 8.58 eV, where that polarisation's ε₁ rises through zero and ε₂, with the free electrons' part, is 1.2.", "For light polarised across c, the ε₂ of the transitions between bands is already over 1 at 0.3 eV, the lowest energy that is looked at, so no onset is given. A clear window, in which it stays under 1 just above the plasmon, is looked for only where the plasmon lies under 5 eV.", "The absorption of a small sphere of it in water has no strong, clear peak between 0.5 and 5 eV, but rises to 111 μm² per μm³ by 5 eV. The sphere's plasmon needs ε₁ near −3.5 and a small ε₂."]}, "run_times": {"this_property": ["r²SCAN single point with independent-particle optics (3 atoms, 1,701 k-points, 59 bands, k·p interpolation between the k-points): 39 s on 4 vCPUs (Intel Xeon)."]}}